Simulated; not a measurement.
{"material": "amorphous SiO₂/largely crystalline HfO₂ with an oxide layer of 75% Nb and 25% Lu", "family": "dipole layers between amorphous silica and largely crystalline hafnia", "design": {"dopant": "Lu", "codopant": "Nb", "share": 75}, "added_cations_1e14_per_cm2": {"Lu": 1.81, "Nb": 5.44}, "method": "Learned potentials made this structure. NEP89 quenched the two films, and PET-MAD relaxed them, and then, with every mass set to 25 u, melted the middle of the stack at 5000 K, held it at 3200 K for 4.5 ps, cooled it to 1400 K in 9 ps and then to 100 K, and relaxed it. r²SCAN at 500 eV (PAW, Γ point, dipole correction) then relaxed it for up to 12 steps, towards 0.12 eV/Å. Atoms tagged 0 stayed where the potentials put them, and those tagged 2 moved as one body. The undoped stacks' and crystalline oxides' values were calculated beforehand in the DFT code, with the same PAW files. A threshold shift is the vacuum step of a blank, which is the same stack with a layer of HfO₂, less this stack's.", "check_against_measurements": "This method missed its check: for six elements, differences between mean shifts were 0.32 V off, where 0.25 was allowed and predicting no change gives 0.44. That supports a large change's direction, and not its size. The other quantities are unchecked. No measured shift was compared for Lu. No measured shift was compared for Nb.", "limits": "There is no silicon channel, gate metal or fixed charge, and the layer was put at the interface by hand. The potentials have no explicit long-range electrostatics. PET-MAD's energies favour large dipoles more than r²SCAN's do, so it probably exaggerates differences between layers. The slab's free faces can set its gap. The melt's height is fixed by an assumed volume for each oxide, which the added thickness mostly repeats.", "note": "This is one small glass. Its step scatters from glass to glass by 0.6 to 1.2 V, depending on the layer, so only the mean of many is a prediction. A state's shares are as the DFT code divides it among the atoms, and another division would give other shares.", "zero_of_the_shifts": "The blank only adds HfO₂ to HfO₂, which should shift nothing, yet its vacuum step lies 0.26 ± 0.05 V from that of the stack with no layer, for an unknown cause. So the zero of these shifts is unsure by about that much, and those from the blank were mostly more negative than the measured ones. This layer's mean shift is negative from the blank and positive from the stack with no layer, so the calculation doesn't show which way it moves a threshold.", "threshold_shift_of_all_cells_V": {"mean": -0.07, "standard_error": 0.066, "cells": 128, "mean_from_the_stack_with_no_layer": 0.194}, "r2SCAN": {"vacuum_step_hafnia_less_silica_eV": -1.532, "slab_gap_eV": 3.4, "highest_filled_state_shares": {"O": 0.92, "Si": 0.0, "Hf": 0.04, "Lu": 0.03, "Nb": 0.01}, "lowest_empty_state_shares": {"O": 0.33, "Si": 0.0, "Hf": 0.06, "Lu": 0.0, "Nb": 0.61}, "threshold_shift_V": -0.061, "largest_force_left_eV_per_angstrom": 0.08, "dopants": {"Lu": {"effective_coordination_number": 5.91, "oxygen_bond_angstrom": 2.23, "share_of_its_oxygens_on_Si": 0.0, "share_of_its_oxygens_on_Hf": 0.77}, "Nb": {"effective_coordination_number": 4.38, "oxygen_bond_angstrom": 1.896, "share_of_its_oxygens_on_Si": 0.23, "share_of_its_oxygens_on_Hf": 0.5}}, "Si_O_Si_bridges": 45, "oxygens_on_one_Si": 6, "O_O_bonds": 0}, "structure_from_the_learned_potentials": {"cell_angstrom": [10.5, 10.5, 30.0], "elements": "O O O Si O O Si O O Si Si Si O O Si Si O Si O Si O Si Si Si O O Si O Si O O O Si Si O O Si O O Si O O Si O O O O O O O O O O Si O Si Si O O Si O O O O O O O O Si O O O O O O O Hf Hf Hf Hf Hf Hf O Hf O Hf O O O O Hf O Hf O O O Hf O O Hf O O O O O O Hf Hf O O O O Hf Hf O O O O O O O O O O Hf O O O O O Hf Hf Hf Hf O Hf O Hf O O O O O Hf O O Lu Lu O O O O O O O O Nb Nb O O O Nb Nb O O Nb O O Nb O", "tags": "10010000100000111011110111110010001010000100001011110011000110000111010121122221211111121222112222112211111121212121211121222121221122221212122111111111111111111111111111", "positions_angstrom": [[3.858, 6.696, 12.679], [1.394, 6.51, 7.654], [8.62, 4.161, 5.397], [0.536, 6.211, 11.017], [8.257, 10.079, 8.937], [5.277, 7.773, 5.869], [3.845, 8.242, 6.437], [9.301, 0.424, 6.835], [4.87, 8.505, 10.317], [4.896, 7.31, 9.147], [1.675, 0.043, 9.023], [8.517, 4.153, 8.525], [9.757, 8.275, 7.568], [2.667, 0.768, 7.986], [8.119, 9.566, 10.452], [7.291, 3.188, 10.811], [6.01, 3.198, 11.873], [6.628, 7.547, 6.723], [4.546, 6.01, 10.036], [1.988, 1.176, 11.949], [4.122, 2.293, 10.175], [7.024, 7.75, 13.828], [4.367, 3.67, 6.44], [6.09, 8.874, 11.306], [9.453, 9.444, 11.386], [0.839, 2.319, 11.71], [10.081, 3.298, 12.014], [0.32, 7.254, 12.237], [2.022, 5.938, 6.272], [6.277, 7.185, 8.29], [6.819, 10.358, 11.112], [3.202, 4.806, 6.305], [3.911, 0.792, 6.975], [8.727, 9.536, 7.486], [6.626, 2.362, 9.592], [3.847, 7.892, 8.041], [9.7, 8.343, 12.591], [3.892, 2.138, 6.017], [4.679, 3.568, 8.029], [0.535, 7.675, 8.375], [0.061, 2.708, 6.566], [4.924, 6.609, 19.26], [7.195, 4.681, 6.067], [7.486, 8.92, 6.655], [1.434, 8.998, 8.619], [0.747, 5.16, 5.555], [8.386, 7.484, 12.998], [3.81, 9.864, 6.194], [10.429, 6.962, 9.709], [8.635, 2.642, 11.559], [5.992, 8.637, 12.901], [3.451, 1.824, 12.476], [7.202, 4.192, 7.605], [10.064, 4.243, 6.217], [6.968, 5.436, 16.969], [3.574, 5.824, 11.361], [5.148, 2.332, 8.958], [7.341, 6.294, 6.006], [0.371, 0.977, 8.822], [4.388, 2.896, 11.657], [2.095, 0.252, 10.6], [2.702, 7.331, 5.682], [9.688, 4.899, 7.668], [8.979, 2.593, 8.642], [5.714, 4.137, 5.589], [10.391, 4.752, 11.343], [2.106, 6.079, 10.752], [7.93, 4.515, 10.019], [9.943, 1.676, 7.69], [4.496, 0.707, 17.717], [5.21, 1.019, 7.971], [5.049, 7.249, 16.317], [9.947, 0.812, 24.603], [9.993, 7.044, 20.665], [4.819, 10.397, 20.029], [1.198, 3.205, 22.587], [2.95, 4.622, 23.068], [1.198, 1.96, 24.175], [8.204, 7.204, 24.178], [2.977, 0.245, 18.982], [6.45, 4.623, 23.068], [9.854, 5.648, 19.13], [4.339, 0.084, 14.855], [8.395, 8.369, 20.446], [7.576, 8.637, 15.151], [1.195, 8.272, 20.504], [3.44, 8.74, 18.552], [8.209, 8.454, 22.596], [0.044, 5.492, 17.08], [1.199, 5.733, 22.788], [9.95, 9.868, 23.081], [1.201, 8.454, 22.595], [1.21, 2.843, 20.415], [3.073, 1.913, 20.324], [9.954, 8.5, 24.557], [2.949, 8.502, 24.551], [8.199, 1.957, 24.173], [2.947, 3.255, 24.543], [8.203, 7.016, 18.88], [6.298, 7.061, 17.863], [9.948, 3.253, 24.548], [4.698, 0.484, 22.784], [7.194, 3.2, 15.599], [2.866, 7.104, 20.824], [9.811, 1.83, 20.24], [2.712, 5.44, 17.355], [3.009, 5.741, 19.325], [4.869, 2.997, 20.488], [4.701, 5.737, 22.78], [6.535, 1.771, 20.408], [6.447, 3.254, 24.539], [3.184, 4.372, 20.824], [2.947, 9.87, 23.077], [8.122, 3.086, 20.513], [2.954, 6.06, 24.596], [8.314, 4.157, 18.786], [8.201, 0.48, 22.789], [10.237, 8.182, 16.446], [9.97, 2.877, 16.436], [6.468, 8.593, 20.762], [2.949, 0.814, 24.599], [3.971, 4.727, 14.882], [1.197, 0.482, 22.79], [4.696, 3.21, 22.584], [6.449, 9.871, 23.076], [10.043, 9.638, 20.937], [6.451, 6.06, 24.595], [9.631, 0.15, 17.142], [8.205, 3.205, 22.587], [8.202, 5.733, 22.784], [6.305, 0.333, 18.737], [4.468, 8.418, 20.405], [4.698, 1.96, 24.169], [4.702, 7.206, 24.174], [9.95, 6.058, 24.6], [9.951, 4.62, 23.072], [8.271, 10.067, 19.27], [1.201, 7.205, 24.179], [6.459, 4.284, 20.993], [6.452, 8.502, 24.548], [2.715, 9.676, 20.949], [4.7, 8.459, 22.592], [6.447, 0.814, 24.597], [1.362, 6.976, 16.816], [10.122, 9.144, 13.943], [1.197, 4.322, 19.142], [1.394, 3.642, 17.033], [4.272, 9.233, 16.545], [9.844, 3.469, 13.623], [2.214, 10.139, 16.385], [2.374, 2.409, 15.63], [1.638, 0.362, 13.306], [2.686, 7.388, 15.363], [3.641, 4.289, 11.821], [6.243, 9.086, 17.743], [1.23, 6.926, 18.882], [4.259, 6.385, 14.598], [10.072, 0.318, 18.932], [1.01, 9.622, 18.913], [7.383, 8.103, 10.603], [9.855, 4.355, 20.893], [8.897, 2.604, 15.047], [9.244, 9.462, 15.569], [8.825, 0.795, 14.774], [1.228, 1.644, 18.634], [2.647, 0.727, 14.95], [7.366, 1.846, 17.9], [6.226, 6.432, 14.196], [6.836, 3.651, 17.477], [5.241, 3.609, 18.531]]}, "structure_after_r2SCAN": {"cell_angstrom": [10.5, 10.5, 30.0], "elements": "O O O Si O O Si O O Si Si Si O O Si Si O Si O Si O Si Si Si O O Si O Si O O O Si Si O O Si O O Si O O Si O O O O O O O O O O Si O Si Si O O Si O O O O O O O O Si O O O O O O O Hf Hf Hf Hf Hf Hf O Hf O Hf O O O O Hf O Hf O O O Hf O O Hf O O O O O O Hf Hf O O O O Hf Hf O O O O O O O O O O Hf O O O O O Hf Hf Hf Hf O Hf O Hf O O O O O Hf O O Lu Lu O O O O O O O O Nb Nb O O O Nb Nb O O Nb O O Nb O", "tags": "10010000100000111011110111110010001010000100001011110011000110000111010121122221211111121222112222112211111121212121211121222121221122221212122111111111111111111111111111", "positions_angstrom": [[3.843, 6.724, 12.57], [1.394, 6.51, 7.654], [8.62, 4.161, 5.397], [0.537, 6.183, 10.973], [8.257, 10.079, 8.937], [5.277, 7.773, 5.869], [3.845, 8.242, 6.437], [9.301, 0.424, 6.835], [4.882, 8.496, 10.319], [4.896, 7.31, 9.147], [1.675, 0.043, 9.023], [8.517, 4.153, 8.525], [9.757, 8.275, 7.568], [2.667, 0.768, 7.986], [8.133, 9.549, 10.446], [7.275, 3.2, 10.802], [5.991, 3.21, 11.864], [6.628, 7.547, 6.723], [4.551, 5.986, 9.994], [1.963, 1.176, 11.934], [4.12, 2.276, 10.172], [7.079, 7.637, 13.76], [4.367, 3.67, 6.44], [6.11, 8.847, 11.302], [9.487, 9.414, 11.347], [0.819, 2.315, 11.675], [10.062, 3.29, 11.986], [0.383, 7.225, 12.2], [2.022, 5.938, 6.272], [6.277, 7.185, 8.29], [6.844, 10.331, 11.139], [3.202, 4.806, 6.305], [3.911, 0.792, 6.975], [8.727, 9.536, 7.486], [6.623, 2.359, 9.592], [3.847, 7.892, 8.041], [9.749, 8.308, 12.542], [3.892, 2.138, 6.017], [4.679, 3.568, 8.029], [0.535, 7.675, 8.375], [0.061, 2.708, 6.566], [4.892, 6.538, 19.076], [7.195, 4.681, 6.067], [7.486, 8.92, 6.655], [1.434, 8.998, 8.619], [0.747, 5.16, 5.555], [8.439, 7.428, 12.913], [3.81, 9.864, 6.194], [10.407, 6.952, 9.69], [8.618, 2.635, 11.532], [6.027, 8.564, 12.892], [3.421, 1.83, 12.469], [7.202, 4.192, 7.605], [10.064, 4.243, 6.217], [6.83, 5.298, 16.851], [3.555, 5.804, 11.29], [5.148, 2.332, 8.958], [7.341, 6.294, 6.006], [0.371, 0.977, 8.822], [4.372, 2.893, 11.648], [2.092, 0.242, 10.599], [2.702, 7.331, 5.682], [9.688, 4.899, 7.668], [8.979, 2.593, 8.642], [5.714, 4.137, 5.589], [10.375, 4.739, 11.314], [2.094, 6.032, 10.66], [7.917, 4.523, 10.013], [9.943, 1.676, 7.69], [4.577, 0.695, 17.63], [5.21, 1.019, 7.971], [5.165, 7.26, 16.112], [9.888, 0.67, 24.437], [9.965, 6.934, 20.499], [4.728, 10.301, 19.904], [1.138, 3.064, 22.421], [2.891, 4.481, 22.903], [1.138, 1.818, 24.009], [8.144, 7.063, 24.012], [2.925, 0.178, 18.766], [6.39, 4.482, 22.902], [9.826, 5.544, 18.984], [4.367, 0.098, 14.746], [8.346, 8.255, 20.292], [7.623, 8.476, 15.111], [1.162, 8.17, 20.328], [3.414, 8.684, 18.368], [8.15, 8.312, 22.43], [0.023, 5.365, 16.91], [1.14, 5.591, 22.622], [9.891, 9.727, 22.915], [1.142, 8.313, 22.429], [1.156, 2.768, 20.28], [2.994, 1.797, 20.148], [9.894, 8.359, 24.392], [2.89, 8.361, 24.385], [8.139, 1.816, 24.007], [2.888, 3.114, 24.378], [8.178, 6.971, 18.697], [6.3, 7.008, 17.723], [9.889, 3.112, 24.383], [4.639, 0.343, 22.619], [7.122, 2.88, 15.638], [2.831, 6.99, 20.649], [9.796, 1.71, 20.162], [2.698, 5.3, 17.209], [2.991, 5.617, 19.184], [4.803, 2.834, 20.373], [4.641, 5.595, 22.614], [6.405, 1.594, 20.483], [6.387, 3.112, 24.373], [3.111, 4.247, 20.689], [2.888, 9.729, 22.912], [8.034, 2.939, 20.277], [2.894, 5.918, 24.431], [8.274, 4.2, 18.651], [8.142, 0.339, 22.623], [10.293, 8.102, 16.362], [9.907, 2.7, 16.329], [6.419, 8.547, 20.597], [2.889, 0.673, 24.434], [3.975, 4.741, 14.74], [1.137, 0.341, 22.624], [4.637, 3.069, 22.419], [6.389, 9.73, 22.911], [10.001, 9.523, 20.766], [6.391, 5.919, 24.43], [9.522, 0.064, 17.036], [8.145, 3.064, 22.421], [8.142, 5.592, 22.619], [6.27, 0.252, 18.741], [4.413, 8.324, 20.228], [4.638, 1.819, 24.003], [4.642, 7.065, 24.009], [9.89, 5.917, 24.435], [9.891, 4.478, 22.907], [8.229, 9.97, 19.172], [1.141, 7.064, 24.014], [6.404, 4.152, 20.813], [6.392, 8.361, 24.383], [2.656, 9.556, 20.781], [4.64, 8.317, 22.427], [6.387, 0.672, 24.432], [1.386, 6.829, 16.665], [10.181, 9.085, 13.892], [1.156, 4.27, 19.025], [1.318, 3.513, 16.938], [4.315, 9.204, 16.408], [9.813, 3.447, 13.593], [2.296, 10.293, 16.405], [2.432, 2.485, 15.478], [1.611, 0.369, 13.294], [2.77, 7.415, 15.308], [3.616, 4.283, 11.784], [6.211, 9.029, 17.68], [1.235, 6.854, 18.694], [4.308, 6.384, 14.462], [10.014, 0.242, 18.846], [0.961, 9.57, 18.766], [7.395, 8.087, 10.579], [9.794, 4.223, 20.727], [8.846, 2.46, 14.933], [9.268, 9.358, 15.509], [8.827, 0.677, 14.607], [1.144, 1.611, 18.463], [2.69, 0.778, 14.874], [7.488, 1.928, 18.294], [6.286, 6.291, 14.037], [6.779, 3.559, 17.41], [5.17, 3.485, 18.422]]}, "run_times": ["melt and quench of 2 cells with the learned potential PET-MAD, 64 runs (170 atoms): 2,197 to 5,024 s each on 4 vCPUs (AMD EPYC, Intel Xeon).", "r²SCAN relaxation, 128 runs (170 atoms): 110 to 1,292 s each on 16 vCPUs (AMD EPYC, Intel Xeon).", "HSE06 single point, 4 runs (170 atoms): 473 to 808 s each on 16 vCPUs (AMD EPYC, Intel Xeon)."]}